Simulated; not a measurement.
{"formula": "Pd5PtAs", "space_group": "P4/mmm", "property": "plasma frequency and Fermi velocity", "method": {"name": "r²SCAN", "program": "The DFT code and BoltzTraP2 26.3.1", "known_error": "In our tests on 28 metals, its plasma frequencies missed the measured ones by 13% in the median and were mostly too high, most of all in the magnets Fe and FeSn, at 1.7 and 2.6 times the measured."}, "notes": ["BoltzTraP2 interpolated the bands from 450 irreducible k-points. The sums over the Fermi surface are at 300 K, without spin–orbit coupling. The plasma frequency is Drude's, unscreened. All electrons are taken to have one mean free path λ, which isn't calculated. Correlations that make electrons heavier are left out."], "structure": {"cell": {"a": 3.946, "c": 7.032}, "sites": [["Pd", "1a", 0, 0, 0], ["Pd", "4i", 0, 0.5, 0.2869], ["Pt", "1c", 0.5, 0.5, 0], ["As", "1d", 0.5, 0.5, 0.5]], "relaxed_in": "r²SCAN", "starting_structure": "a calculated one from the Alexandria database"}, "values": {"plasma_frequency_eV": 5.05, "rms_fermi_velocity_1e5_m_per_s": 5.3, "resistivity_times_mean_free_path_1e-16_ohm_m2": 10.8, "lowest_plasma_frequency_eV": 4.43, "highest_plasma_frequency_eV": 5.33, "resistivity_times_mean_free_path_along_best_axis_1e-16_ohm_m2": 10.1, "resistivity_times_mean_free_path_along_worst_axis_1e-16_ohm_m2": 12.7}, "ground_state": {"method": "r²SCAN", "program": "dft", "energy_above_hull_meV_per_atom": 17, "magnetic_order": "none"}, "notes_on_the_results": {"notes": ["The plasma frequency is 5.33 eV in the ab plane and 4.43 along c, with a root mean square of 5.05. On their own k-mesh, these sums have 0.54 states per eV and atom at the Fermi level.", "The resistivity times λ is 10.1 × 10⁻¹⁶ Ω m² in the ab plane and 12.7 along c, with a harmonic mean of 10.8."]}, "run_times": {"this_property": ["r²SCAN single point with band energies, 2 runs (7 atoms, 392 k-points): 15 s (bands at 75 k-points) and 15 s (bands at 192 k-points) on 4 vCPUs (AMD EPYC).", "r²SCAN single point with band energies, 3 runs (7 atoms, 392 k-points): from 7 s (bands at 450 k-points) to 11 s (bands at 320 k-points) on 16 vCPUs, summing to 28 s.", "BoltzTraP2, band interpolation and Boltzmann transport, 3 runs (7 atoms): from 10 s (7 bands, 75 irreducible k-points) to 13 s (8 bands, 192 irreducible k-points) on 4 vCPUs (Intel Xeon), summing to 34 s.", "Together these used 12 vCPU-minutes."]}}